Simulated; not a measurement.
{"formula": "Ag2CdSnTe3S", "space_group": "Cm", "property": "electronic permittivity and Born charges", "method": {"name": "HSE06 perturbation theory, with the ions held, on the structure from r²SCAN+rVV10", "program": "dft", "known_error": "In our tests of HSE06 on 19 crystals without moments, the electronic permittivity was typically 2% from the measured one, and at worst 35% too low."}, "notes": ["The structure's stability wasn't tested in HSE06.", "The remaining notes are on the crystal's structure and ground state.", "The ground state's two gaps alone don't show whether spin–orbit coupling has inverted the bands.", "r²SCAN+rVV10 puts Cu's and Ag's filled d levels too high, so such a compound's gap is typically 0.6 to 1.1 eV too narrow, and can close."], "caution": "Some of these results are doubtful; see the notes after them.", "structure": {"cell": {"a": 8.717, "b": 8.92, "c": 7.634, "beta": 124.19}, "sites": [["Ag", "4b", 0, 0.2223, 0], ["Cd", "2a", 0.4851, 0, 0.4593], ["Sn", "2a", 0.0106, 0, 0.4704], ["Te", "2a", 0.6248, 0, 0.2001], ["Te", "4b", 0.1201, 0.2478, 0.7316], ["S", "2a", 0.1262, 0, 0.2415]], "relaxed_in": "r²SCAN+rVV10", "starting_structure": "a calculated one from the Open Quantum Materials Database"}, "values": {"electronic_permittivity": null, "refractive_index": null, "principal_refractive_indices": null, "birefringence": null, "reflectance_below_the_gap": null, "electronic_polarisability_Å3_per_formula_unit": null, "electronic_permittivity_tensor": null, "born_charges_e": null}, "ground_state": {"method": "r²SCAN+rVV10", "program": "dft", "energy_above_hull_meV_per_atom": 53, "magnetic_order": "none"}, "notes_on_the_results": {"notes": ["The numbers that follow are only as calculated, and are too unsure to count as results. The response to a field didn't converge with the k-points of our usual mesh, and no finer one was run.", "Electronic permittivity ε∞, with the ions held: 7.89 along b, and from 7.23 to 8.03 in the plane of a and c, with a mean of 7.72. Well below the gap and above the vibrations, the mean gives a refractive index of 2.778, and the birefringence is 0.144.", "Born charges in e, as means over directions: Ag +1.16, Cd +2.38 (principal values +1.84, +2.63 and +2.68), Sn +2.83, Te1 −1.65 (principal values −2.23, −1.48 and −1.26), Te2 −1.67 (principal values −2.36, −1.66 and −0.98), S −2.55 (principal values −3.45, −2.32 and −1.89).", "Where the gap without exact exchange is narrow or closed, as it is here, HSE06's electronic permittivity can be far off.", "Spin–orbit coupling may invert the bands, and these values, which leave it out, could then be far off."]}, "run_times": {"this_property": ["HSE06 single point (8 atoms, 32 k-points): 32 s on 16 vCPUs (AMD EPYC).", "HSE06 DFPT permittivity and Born charges with their ground state (8 atoms, 32 k-points): 18 min on 16 vCPUs (AMD EPYC).", "Together these used 5.0 vCPU-hours."]}}